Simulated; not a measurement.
{"formula": "InF3", "space_group": "R-3c", "property": "an insulator's band gap by Slater's half-occupation idea, a semilocal stand-in for GW", "method": {"name": "the DFT-1/2 method, starting from the crystal as relaxed in r²SCAN", "program": "VASP 6.6.1; Quantum ESPRESSO 7.5 for the free atoms' tabulated potentials", "run_in": "PBEsol-1/2", "in_general": "Ferreira, Marques and Teles's method (2008) adds to PBEsol the change in an atom's potential on losing half an electron, cut off to give the widest gap. It is self-consistent, without spin–orbit coupling. Against Tran and Blaha's measured gaps (2017), ours average 0.3 eV too wide for 32 semiconductors (at worst 1.0), and too narrow for five wide-gap oxides (0.5), seven wide-gap halides (1.0), and copper(I) oxide and halides (0.9). Quantum ESPRESSO's atomic code gives that change in the potential, and VASP the levels. Our own scripts trim the change, add it to the PAW data, choose the shells and radii, and find the band edges.", "caveats": ["Its base functional and its rule for d shells were kept here partly because the alternatives overshot measured gaps further, and this crystal may have been among those compared."]}, "caution": "Some of these results are doubtful; see the notes after them.", "values": {"band_gap_in_PBEsol-1/2_in_eV": 7.0, "excess_of_the_least_direct_gap_over_the_band_gap_in_PBEsol-1/2_in_eV": 0}, "structure": {"cell": {"a": 5.296, "c": 14.602}, "sites": [["In", "6b", 0, 0, 0], ["F", "18e", 0.3671, 0, 0.25]], "relaxed_in": "r²SCAN", "starting_structure": "a measured one from the Crystallography Open Database"}, "notes_on_the_results": {"notes": ["Band gap in PBEsol-1/2, by VASP, on the structure that r²SCAN gave: 7.00 eV, direct, at Γ.", "In plain PBEsol, the valence top's projection on the atoms' orbitals is 96% F p. Half an electron was taken from F 2p.", "The radius was scanned on a coarser k-mesh, where plain PBEsol gives a gap of 4.20 eV. With F 2p's potential cut off at 1.17, 1.37 and 1.61 Å, the gap is 6.91, 6.96 and 6.50 eV, so 1.29 Å was taken, at the peak of a curve through those.", "With the correction, In 4d holds 23% of the top on that mesh, short of the quarter from which a shell is corrected. Correcting it too would give 7.43 eV there, in place of 7.00. That threshold is only a convention, and a like crystal may fall on its other side.", "With the correction, the projection is 77% F p and 23% In d at the valence top, and 77% In s and 15% F s at the conduction bottom.", "Band gap in r²SCAN itself, by our DFT code in the ground state: 5.13 eV, indirect, from the zone-boundary point k = (0, 0.5, 1) to Γ. Here k is in the reciprocal axes of the conventional cell."]}, "run_times": {"this_calculation": ["VASP, PBEsol-1/2 ground state and band-edge search, with the coarser runs that choose the correction (8 atoms, 108 k-points): 2.5 min on 16 vCPUs (AMD EPYC)."]}}